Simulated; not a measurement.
{"material": "AlN with Zn on 8.33% of the cation sites and Ti on 8.33% of the cation sites, as a (0001) film at -1% biaxial strain", "series": ["AlN with 4 X on cation sites and 4 Ti on cation sites, in a cell of 48 formula units, as a film at -1% strain: the element X changes", "AlN with 4 Zn on cation sites and 4 Ti on cation sites, in a cell of 48 formula units, as a film: the strain changes", "AlN with 4 Zn on cation sites and 4 X on cation sites, in a cell of 48 formula units, as a film at -1% strain: the element X changes", "AlN with n Zn on cation sites and n Ti on cation sites, in a cell of 48 formula units, as a film at -1% strain: the number n changes"], "method": "Plane-wave PAW DFT in our DFT code, with static nuclei, in a neutral periodic cell of 48 formula units, Al40Zn4Ti4N48. Structures were searched with the learned potential PET-MAD, which also proposed the steps, and relaxed on r²SCAN+rVV10's forces at the k-point (¼, ¼, ¼). Values in r²SCAN, PBEsol and LDA are each relaxed again in that functional, on its own lattice, and HSE06's are single points on the r²SCAN+rVV10 structures. Energies, gaps and charges are taken on four k-points that include Γ, after a search for lower electronic states, which also tries spin in the main method, and in the others if the gap is narrow. A gap is between the last filled and the first empty level there, a defect's included. The smooth cutoff is centred at 570 eV, or 510 eV in HSE06. The film is a bulk cell with no surfaces, whose plane is held at this strain from the same composition's stress-free wurtzite phase (positive is tensile). Its height is free. The cations are in one fixed quasi-random arrangement. Coordinations are Hoppe's effective ones, with their weighted bond lengths. The layered structure is the wurtzite's own cell, relaxed with each column's mean buckling held at zero, so it needn't be a minimum. Two cells' levels are lined up by the mean electrostatic potential at their N atoms. There is no vibrational, surface or interface energy.", "known_errors": ["The checks against measurements give mean differences, for r²SCAN+rVV10 unless another method is named. Our marks were set beforehand. A value's is in brackets, and changes between compositions or stresses have to be within 50% of their size, with 80% going the right way.", "The lattice constant a, against AlScN and GaScN films: 0.8% off on 13 values (mark 1%); the changes are 31% off; 9 of 9 go the right way. This met our marks.", "The ratio c/a, against AlScN, AlBN, GaScN and ZnMgO films: 0.9% off on 20 values (mark 1.5%); the changes are 33% off; 12 of 12 go the right way. This met our marks.", "The HSE06 gap, against AlScN, AlBN, AlYN and ZnMgO films: 12% off on 13 values (mark 10%); the changes are 39% off; 7 of 8 go the right way. This missed our marks.", "The dopant's share past which rock salt is lower than wurtzite, against where it first appears in films: 33% off on 4 values (mark 25%). This missed our marks. It's 49% against 35 to 40% in AlScN, 37% against 58% in ZnMgO, and 19% against 30% in AlCrN.", "Other dopants weren't checked, nor the effects of vacancies or strain.", "VASP's r²SCAN+rVV10 differs by 1% on 7 energies (of 339 meV per formula unit on average).", "In undoped crystals, on 33 energies (of 350 meV per formula unit on average), the differences from the RPA are 3% for r²SCAN+rVV10, 5% for r²SCAN, 9% for PBEsol, 6% for LDA and 4% for HSE06.", "A doped cell's stress-free phases are searched twice, the second time harder. So a lower form may remain.", "Another quasi-random arrangement of the dopants changed 36 energies between phases by 5% on average, and 27 meV per formula unit at most."], "energy_over_the_wurtzite_phase_meV_per_formula_unit": {"layered hexagonal (held flat)": {"r²SCAN+rVV10": 430.2, "r²SCAN": 434.4, "PBEsol": 391.2, "LDA": 400.1, "HSE06": 427.4, "methods_agree_on_the_sign": "yes"}}, "lowest_of_these": {"r²SCAN+rVV10": "wurtzite", "r²SCAN": "wurtzite", "PBEsol": "wurtzite", "LDA": "wurtzite", "HSE06": "wurtzite"}, "changes": {"from": "AlN with Zn on 8.33% of the cation sites and Ti on 8.33% of the cation sites, as a (0001) film at 0% biaxial strain", "the layered hexagonal (held flat) phase's energy over the wurtzite phase's, in meV per formula unit": {"r²SCAN+rVV10": 74.9, "r²SCAN": 73.1, "PBEsol": 72.9, "LDA": 76.4, "HSE06": 73.6, "methods_agree_on_the_sign": "yes"}, "the wurtzite phase's gap, in eV": {"r²SCAN+rVV10": 0.03, "r²SCAN": 0.04, "PBEsol": 0.04, "LDA": 0.04, "HSE06": 0.03, "methods_agree_on_the_sign": "too close to tell"}, "the wurtzite phase's last filled and first empty levels, in eV": {"HSE06": [-0.07, -0.04]}}, "phases": {"wurtzite": {"search": "PET-MAD relaxed 17 starts, of which 17 kept this phase, and r²SCAN+rVV10 refined 1.", "r²SCAN+rVV10": {"a_A": 3.106, "c_A": 5.022, "c_over_a": 1.617, "mean_u": 0.3803, "least_and_most_buckling_of_a_column_A": [0.48, 0.66], "volume_per_cation_site_A3": 20.98, "by_element": {"Al": {"coordination": 4.0, "bond_A": 1.88, "bader_charge_e": 2.5}, "Zn": {"coordination": 4.0, "bond_A": 2.015, "bader_charge_e": 1.1}, "Ti": {"coordination": 4.0, "bond_A": 1.914, "bader_charge_e": 2.04}, "N": {"coordination": 3.9, "bond_A": 1.891, "bader_charge_e": -2.35}}, "mean_stress_in_the_plane_GPa": -4.5}, "r²SCAN": {"a_A": 3.11, "c_A": 5.03}, "PBEsol": {"a_A": 3.113, "c_A": 5.03}, "LDA": {"a_A": 3.088, "c_A": 4.989}, "gap_eV": {"r²SCAN+rVV10": 2.05, "r²SCAN": 2.06, "PBEsol": 1.8, "LDA": 1.78, "HSE06": 3.01}}, "layered hexagonal (held flat)": {"r²SCAN+rVV10": {"a_A": 3.106, "c_A": 4.518, "c_over_a": 1.455, "mean_u": 0.5, "least_and_most_buckling_of_a_column_A": [0.0, 0.0], "volume_per_cation_site_A3": 18.88, "by_element": {"Al": {"coordination": 3.4, "bond_A": 1.805, "bader_charge_e": 2.52}, "Zn": {"coordination": 3.2, "bond_A": 1.89, "bader_charge_e": 1.12}, "Ti": {"coordination": 3.8, "bond_A": 1.873, "bader_charge_e": 2.04}, "N": {"coordination": 3.4, "bond_A": 1.817, "bader_charge_e": -2.37}}, "mean_stress_in_the_plane_GPa": -37.7}, "r²SCAN": {"a_A": 3.11, "c_A": 4.539}, "PBEsol": {"a_A": 3.113, "c_A": 4.515}, "LDA": {"a_A": 3.088, "c_A": 4.464}, "gap_eV": {"r²SCAN+rVV10": 1.46, "r²SCAN": 1.47, "PBEsol": 1.17, "LDA": 1.14, "HSE06": 2.35}, "last_filled_and_first_empty_levels'_shifts_from_the_wurtzite_phase_eV": {"HSE06": [1.02, 0.36]}}}, "r²SCAN+rVV10_structure_of_the_wurtzite_phase": {"cell_A": [[9.318, 0.0, 0.0], [0.0, 10.76, 0.0], [0.0, 0.0, 10.045]], "fractional_positions": {"Al": "0.9988 0.9996 0.9984; 0.1669 0.2481 0.9982; 0.0026 0.1637 0.2510; 0.1648 0.4105 0.2511; 0.0009 0.9993 0.5017; 0.1669 0.2455 0.5026; 0.9997 0.1659 0.7501; 0.1651 0.4137 0.7501; 0.0021 0.5004 0.9951; 0.1643 0.7524 0.9958; 0.0003 0.6682 0.2542; 0.1657 0.9220 0.2512; 0.9992 0.5011 0.5056; 0.1622 0.7557 0.5034; 0.0002 0.6676 0.7498; 0.1658 0.9181 0.7515; 0.3341 0.9994 0.9964; 0.5009 0.2489 0.9989; 0.3330 0.1660 0.2497; 0.4989 0.4090 0.2488; 0.4998 0.2450 0.5023; 0.3345 0.1645 0.7510; 0.3323 0.4973 0.9995; 0.4999 0.7521 0.9922; 0.5006 0.9256 0.2535; 0.5013 0.7565 0.5037; 0.5000 0.9182 0.7506; 0.8323 0.2481 0.9945; 0.6647 0.1632 0.2523; 0.6669 0.9995 0.5009; 0.8336 0.2458 0.5030; 0.6653 0.1658 0.7500; 0.8333 0.4161 0.7512; 0.6648 0.4993 0.9923; 0.8352 0.7521 0.9943; 0.8342 0.9218 0.2534; 0.6683 0.4990 0.5053; 0.8363 0.7528 0.5041; 0.6679 0.6680 0.7492; 0.8341 0.9177 0.7502", "Zn": "0.3322 0.0014 0.5043; 0.5020 0.4128 0.7523; 0.3332 0.6706 0.7540; 0.6674 0.0003 0.9999", "Ti": "0.3307 0.6687 0.2389; 0.3328 0.4984 0.4984; 0.8352 0.4142 0.2472; 0.6687 0.6701 0.2482", "N": "0.9992 0.0011 0.1884; 0.1647 0.2490 0.1880; 0.9994 0.1664 0.4393; 0.1595 0.4147 0.4389; 0.9997 0.0021 0.6895; 0.1658 0.2487 0.6909; 0.9998 0.1670 0.9397; 0.1666 0.4156 0.9402; 0.0036 0.5018 0.1889; 0.1606 0.7528 0.1892; 0.9989 0.6643 0.4406; 0.1560 0.9133 0.4342; 0.9999 0.4992 0.6924; 0.1565 0.7553 0.6880; 0.0004 0.6651 0.9405; 0.1650 0.9172 0.9422; 0.3326 0.0003 0.1884; 0.5015 0.2469 0.1898; 0.3323 0.1786 0.4337; 0.5072 0.4152 0.4376; 0.3316 0.9992 0.7029; 0.4994 0.2394 0.6859; 0.3331 0.1678 0.9419; 0.4979 0.4173 0.9546; 0.3312 0.4945 0.1962; 0.5023 0.7558 0.1880; 0.3328 0.6724 0.4338; 0.5089 0.9136 0.4366; 0.3232 0.4959 0.6792; 0.5099 0.7536 0.6870; 0.3315 0.6646 0.9625; 0.4919 0.9120 0.9370; 0.6688 0.0003 0.2011; 0.8341 0.2476 0.1890; 0.6686 0.1674 0.4402; 0.8347 0.4155 0.4385; 0.6689 0.0000 0.6895; 0.8343 0.2511 0.6900; 0.6668 0.1771 0.9355; 0.8347 0.4177 0.9434; 0.6640 0.4992 0.1887; 0.8373 0.7521 0.1893; 0.6685 0.6655 0.4380; 0.8349 0.9160 0.4416; 0.6774 0.5049 0.6883; 0.8343 0.7500 0.6904; 0.6677 0.6665 0.9423; 0.8436 0.9119 0.9355"}}, "run_times": ["one phase's search with PET-MAD, and its r²SCAN+rVV10 relaxations in our DFT code, 2 runs (96 atoms): 166 to 174 s each on 8 vCPUs (AMD EPYC).", "one phase's r²SCAN+rVV10 relaxations in our DFT code as a clamped film, with starts and steps from PET-MAD (96 atoms): 99 s on 8 vCPUs (Intel Xeon).", "one route's r²SCAN+rVV10 relaxations and elastic bands in our DFT code, with starts and steps from PET-MAD (96 atoms): 487 s on 8 vCPUs (AMD EPYC 9755).", "r²SCAN+rVV10 single points in our DFT code, with a search for lower electronic states and Bader charges (96 atoms): 549 s on 8 vCPUs (AMD EPYC 9755).", "the phases, bands and saddle relaxed again in r²SCAN, in our DFT code, with steps from PET-MAD (96 atoms): 475 s on 8 vCPUs (AMD EPYC 9755).", "r²SCAN single points in our DFT code, with a search for lower electronic states (96 atoms): 205 s on 8 vCPUs (AMD EPYC 9755).", "the phases, bands and saddle relaxed again in PBEsol, in our DFT code, with steps from PET-MAD (96 atoms): 422 s on 8 vCPUs (AMD EPYC 9755).", "PBEsol single points in our DFT code, with a search for lower electronic states (96 atoms): 46 s on 8 vCPUs (AMD EPYC 9755).", "the phases, bands and saddle relaxed again in LDA, in our DFT code, with steps from PET-MAD (96 atoms): 378 s on 8 vCPUs (AMD EPYC 9755).", "LDA single points in our DFT code, with a search for lower electronic states (96 atoms): 58 s on 8 vCPUs (AMD EPYC 9755).", "HSE06 single points in our DFT code, with a search for lower electronic states (96 atoms): 26 s on one H100."]}